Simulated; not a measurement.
{"series": "on α-cristobalite SiO₂(101) with 4.9 single silanols per nm²: first YL₃ binds at O–H and loses L as HL; and in this step H₂O replaces the grafted group's L with OH, releasing HL", "what_changes": "the ligand L", "about": "These values are gathered from the members' own records, and the series may have further members that aren't given here. A pair of members is compared in the methods that have both. The methods disagree on it if two put it in opposite orders, each by more than any stated margin, and it's otherwise too close to tell if one is within that margin. Signs are counted likewise. A percentage is null where the mean size is within the margin. Agreement between methods doesn't show that they're right.", "quantities": [{"quantity": "the barrier from the lowest earlier minimum on the surface to the saddle, in eV", "methods_and_checks": ["Plane-wave PAW DFT on slabs in VASP 6.6.1, with no zero-point terms. A learned potential proposed the structures, r²SCAN+rVV10 converged them, and any other method is a single point on those. This sort of step missed our check against measurements. Against 4 measured apparent activation energies, of silanes with silica's OH and of water with Al–CH₃, with zero-point terms added, r²SCAN+rVV10 was off by 0.27 eV on average (31% of their mean size), and too low in 2. On the same structures the error was 0.26 eV (30%) in HSE06-D3(BJ), 0.28 eV (33%) in rev-vdW-DF2, 0.48 eV (56%) in RPBE. Of 5 differences over 0.3 eV between those cases, r²SCAN+rVV10 had the right sign in 3, and was off by 0.45 eV (55%) on average. One reference was measured in supercritical CO₂, and one is our slope through two measured rates. No barrier of a metal precursor, or on a nitride, was checked. As a rough test of energies, one molecule's ligand exchanges in r²SCAN+rVV10 released this share of a whole cycle's measured heat, which includes the film's condensation: 72% for Al₂O₃. These checks, and any counts of repeated searches, are from calculations in our DFT code, another code. On our DFT code's structures for 81 cases, VASP's barriers and energies differed from that code's by a mean 0.016 eV in r²SCAN+rVV10 (1.4% of their mean size), by 0.009 eV or less in HSE06-D3(BJ) and RPBE (under 1%), and by 0.031 eV in rev-vdW-DF2 (3%). In the 38 quickest of 64 cases that were repeated whole, r²SCAN+rVV10's values differed by a median 0.013 eV (1%). But three of those searches ended with another path or site, and had values up to fourfold, or 1.5 eV, apart. RPBE has no dispersion term, so can put a state that dispersion binds, as it does a large adsorbed molecule, far too high. The methods' agreement is therefore also counted without it. A value “on a cluster” is a hybrid's on the slab, corrected to the named method on a cluster that is cut from it, and so isn't independent of that hybrid's."], "members": [{"member": "Cp", "note": "Its own record lists a doubt. Its largest rise ends at a product far above its lowest.", "r²SCAN+rVV10": 1.0, "HSE06-D3(BJ)": 1.1, "rev-vdW-DF2": 0.85, "RPBE": 0.97, "ωB97M-V on a cluster": 1.28}, {"member": "MeCp", "note": "Its own record lists a doubt. Its largest rise ends at a product far above its lowest.", "r²SCAN+rVV10": 0.87, "HSE06-D3(BJ)": 0.97, "rev-vdW-DF2": 0.74, "RPBE": 0.87, "ωB97M-V on a cluster": 1.14}], "agreement": {"margin": 0.03, "all methods but RPBE and ωB97M-V on a cluster": {"on_each_member's_sign": {"agree": 2, "disagree": 0}, "on_each_pair's_order": {"agree": 1, "disagree": 0}}, "all methods": {"on_each_member's_sign": {"agree": 2, "disagree": 0}, "on_each_pair's_order": {"agree": 1, "disagree": 0}}, "HSE06-D3(BJ) against r²SCAN+rVV10": {"on_each_member's_sign": {"agree": 2, "disagree": 0}, "on_each_pair's_order": {"agree": 1, "disagree": 0}, "mean_difference": 0.1, "mean_absolute_difference_as_percent_of_the_mean_size": 10.7, "mean_absolute_difference_in_changes_between_members_as_percent_of_their_mean_size": 0.0}, "rev-vdW-DF2 against r²SCAN+rVV10": {"on_each_member's_sign": {"agree": 2, "disagree": 0}, "on_each_pair's_order": {"agree": 1, "disagree": 0}, "mean_difference": -0.14, "mean_absolute_difference_as_percent_of_the_mean_size": 15.0, "mean_absolute_difference_in_changes_between_members_as_percent_of_their_mean_size": 15.4}, "RPBE against r²SCAN+rVV10": {"on_each_member's_sign": {"agree": 2, "disagree": 0}, "on_each_pair's_order": {"agree": 1, "disagree": 0}, "mean_difference": -0.015, "mean_absolute_difference_as_percent_of_the_mean_size": 1.6, "mean_absolute_difference_in_changes_between_members_as_percent_of_their_mean_size": 23.1}, "ωB97M-V on a cluster against r²SCAN+rVV10": {"on_each_member's_sign": {"agree": 2, "disagree": 0}, "on_each_pair's_order": {"agree": 1, "disagree": 0}, "mean_difference": 0.275, "mean_absolute_difference_as_percent_of_the_mean_size": 29.4, "mean_absolute_difference_in_changes_between_members_as_percent_of_their_mean_size": 7.7}}}, {"quantity": "the largest rise on the whole way from the reactants to the products, any desorption included, in eV", "methods_and_checks": ["Plane-wave PAW DFT on slabs in VASP 6.6.1, with no zero-point terms. A learned potential proposed the structures, r²SCAN+rVV10 converged them, and any other method is a single point on those. This sort of step missed our check against measurements. Against 4 measured apparent activation energies, of silanes with silica's OH and of water with Al–CH₃, with zero-point terms added, r²SCAN+rVV10 was off by 0.27 eV on average (31% of their mean size), and too low in 2. On the same structures the error was 0.26 eV (30%) in HSE06-D3(BJ), 0.28 eV (33%) in rev-vdW-DF2, 0.48 eV (56%) in RPBE. Of 5 differences over 0.3 eV between those cases, r²SCAN+rVV10 had the right sign in 3, and was off by 0.45 eV (55%) on average. One reference was measured in supercritical CO₂, and one is our slope through two measured rates. No barrier of a metal precursor, or on a nitride, was checked. As a rough test of energies, one molecule's ligand exchanges in r²SCAN+rVV10 released this share of a whole cycle's measured heat, which includes the film's condensation: 72% for Al₂O₃. These checks, and any counts of repeated searches, are from calculations in our DFT code, another code. On our DFT code's structures for 81 cases, VASP's barriers and energies differed from that code's by a mean 0.016 eV in r²SCAN+rVV10 (1.4% of their mean size), by 0.009 eV or less in HSE06-D3(BJ) and RPBE (under 1%), and by 0.031 eV in rev-vdW-DF2 (3%). In the 38 quickest of 64 cases that were repeated whole, r²SCAN+rVV10's values differed by a median 0.013 eV (1%). But three of those searches ended with another path or site, and had values up to fourfold, or 1.5 eV, apart. RPBE has no dispersion term, so can put a state that dispersion binds, as it does a large adsorbed molecule, far too high. The methods' agreement is therefore also counted without it. A value “on a cluster” is a hybrid's on the slab, corrected to the named method on a cluster that is cut from it, and so isn't independent of that hybrid's."], "members": [{"member": "Cp", "note": "Its own record lists a doubt. Its largest rise ends at a product far above its lowest.", "r²SCAN+rVV10": 1.87, "HSE06-D3(BJ)": 1.79, "rev-vdW-DF2": 1.66, "RPBE": 0.97, "ωB97M-V on a cluster": 1.86}, {"member": "MeCp", "note": "Its own record lists a doubt. Its largest rise ends at a product far above its lowest.", "r²SCAN+rVV10": 1.83, "HSE06-D3(BJ)": 1.72, "rev-vdW-DF2": 1.61, "RPBE": 0.87, "ωB97M-V on a cluster": 1.8}], "agreement": {"margin": 0.03, "all methods but RPBE and ωB97M-V on a cluster": {"on_each_member's_sign": {"agree": 2, "disagree": 0}, "on_each_pair's_order": {"agree": 1, "disagree": 0}}, "all methods": {"on_each_member's_sign": {"agree": 2, "disagree": 0}, "on_each_pair's_order": {"agree": 1, "disagree": 0}}, "HSE06-D3(BJ) against r²SCAN+rVV10": {"on_each_member's_sign": {"agree": 2, "disagree": 0}, "on_each_pair's_order": {"agree": 1, "disagree": 0}, "mean_difference": -0.095, "mean_absolute_difference_as_percent_of_the_mean_size": 5.1, "mean_absolute_difference_in_changes_between_members_as_percent_of_their_mean_size": 75.0}, "rev-vdW-DF2 against r²SCAN+rVV10": {"on_each_member's_sign": {"agree": 2, "disagree": 0}, "on_each_pair's_order": {"agree": 1, "disagree": 0}, "mean_difference": -0.215, "mean_absolute_difference_as_percent_of_the_mean_size": 11.6, "mean_absolute_difference_in_changes_between_members_as_percent_of_their_mean_size": 25.0}, "RPBE against r²SCAN+rVV10": {"on_each_member's_sign": {"agree": 2, "disagree": 0}, "on_each_pair's_order": {"agree": 1, "disagree": 0}, "mean_difference": -0.93, "mean_absolute_difference_as_percent_of_the_mean_size": 50.3, "mean_absolute_difference_in_changes_between_members_as_percent_of_their_mean_size": 150.0}, "ωB97M-V on a cluster against r²SCAN+rVV10": {"on_each_member's_sign": {"agree": 2, "disagree": 0}, "on_each_pair's_order": {"agree": 1, "disagree": 0}, "mean_difference": -0.02, "mean_absolute_difference_as_percent_of_the_mean_size": 1.1, "mean_absolute_difference_in_changes_between_members_as_percent_of_their_mean_size": 50.0}}}, {"quantity": "the saddle's energy from the gas, in eV", "methods_and_checks": ["Plane-wave PAW DFT on slabs in VASP 6.6.1, with no zero-point terms. A learned potential proposed the structures, r²SCAN+rVV10 converged them, and any other method is a single point on those. This sort of step missed our check against measurements. Against 4 measured apparent activation energies, of silanes with silica's OH and of water with Al–CH₃, with zero-point terms added, r²SCAN+rVV10 was off by 0.27 eV on average (31% of their mean size), and too low in 2. On the same structures the error was 0.26 eV (30%) in HSE06-D3(BJ), 0.28 eV (33%) in rev-vdW-DF2, 0.48 eV (56%) in RPBE. Of 5 differences over 0.3 eV between those cases, r²SCAN+rVV10 had the right sign in 3, and was off by 0.45 eV (55%) on average. One reference was measured in supercritical CO₂, and one is our slope through two measured rates. No barrier of a metal precursor, or on a nitride, was checked. As a rough test of energies, one molecule's ligand exchanges in r²SCAN+rVV10 released this share of a whole cycle's measured heat, which includes the film's condensation: 72% for Al₂O₃. These checks, and any counts of repeated searches, are from calculations in our DFT code, another code. On our DFT code's structures for 81 cases, VASP's barriers and energies differed from that code's by a mean 0.016 eV in r²SCAN+rVV10 (1.4% of their mean size), by 0.009 eV or less in HSE06-D3(BJ) and RPBE (under 1%), and by 0.031 eV in rev-vdW-DF2 (3%). In the 38 quickest of 64 cases that were repeated whole, r²SCAN+rVV10's values differed by a median 0.013 eV (1%). But three of those searches ended with another path or site, and had values up to fourfold, or 1.5 eV, apart. RPBE has no dispersion term, so can put a state that dispersion binds, as it does a large adsorbed molecule, far too high. The methods' agreement is therefore also counted without it. A value “on a cluster” is a hybrid's on the slab, corrected to the named method on a cluster that is cut from it, and so isn't independent of that hybrid's."], "members": [{"member": "Cp", "note": "Its own record lists a doubt. Its largest rise ends at a product far above its lowest.", "r²SCAN+rVV10": -0.04, "HSE06-D3(BJ)": 0.07, "rev-vdW-DF2": -0.08, "RPBE": 0.22, "ωB97M-V on a cluster": 0.26}, {"member": "MeCp", "note": "Its own record lists a doubt. Its largest rise ends at a product far above its lowest.", "r²SCAN+rVV10": -0.15, "HSE06-D3(BJ)": -0.03, "rev-vdW-DF2": -0.18, "RPBE": 0.1, "ωB97M-V on a cluster": 0.16}], "agreement": {"margin": 0.03, "all methods but RPBE and ωB97M-V on a cluster": {"on_each_member's_sign": {"agree": 0, "disagree": 1, "too_close_to_tell": 1}, "on_each_pair's_order": {"agree": 1, "disagree": 0}}, "all methods": {"on_each_member's_sign": {"agree": 0, "disagree": 2}, "on_each_pair's_order": {"agree": 1, "disagree": 0}}, "HSE06-D3(BJ) against r²SCAN+rVV10": {"on_each_member's_sign": {"agree": 0, "disagree": 1, "too_close_to_tell": 1}, "on_each_pair's_order": {"agree": 1, "disagree": 0}, "mean_difference": 0.115, "mean_absolute_difference_as_percent_of_the_mean_size": 121.1, "mean_absolute_difference_in_changes_between_members_as_percent_of_their_mean_size": 9.1}, "rev-vdW-DF2 against r²SCAN+rVV10": {"on_each_member's_sign": {"agree": 2, "disagree": 0}, "on_each_pair's_order": {"agree": 1, "disagree": 0}, "mean_difference": -0.035, "mean_absolute_difference_as_percent_of_the_mean_size": 36.8, "mean_absolute_difference_in_changes_between_members_as_percent_of_their_mean_size": 9.1}, "RPBE against r²SCAN+rVV10": {"on_each_member's_sign": {"agree": 0, "disagree": 2}, "on_each_pair's_order": {"agree": 1, "disagree": 0}, "mean_difference": 0.255, "mean_absolute_difference_as_percent_of_the_mean_size": 268.4, "mean_absolute_difference_in_changes_between_members_as_percent_of_their_mean_size": 9.1}, "ωB97M-V on a cluster against r²SCAN+rVV10": {"on_each_member's_sign": {"agree": 0, "disagree": 2}, "on_each_pair's_order": {"agree": 1, "disagree": 0}, "mean_difference": 0.305, "mean_absolute_difference_as_percent_of_the_mean_size": 321.1, "mean_absolute_difference_in_changes_between_members_as_percent_of_their_mean_size": 9.1}}}, {"quantity": "the adsorption energy, in eV", "methods_and_checks": ["Plane-wave PAW DFT on slabs in VASP 6.6.1, with no zero-point terms. A learned potential proposed the structures, r²SCAN+rVV10 converged them, and any other method is a single point on those. This sort of step missed our check against measurements. Against 4 measured apparent activation energies, of silanes with silica's OH and of water with Al–CH₃, with zero-point terms added, r²SCAN+rVV10 was off by 0.27 eV on average (31% of their mean size), and too low in 2. On the same structures the error was 0.26 eV (30%) in HSE06-D3(BJ), 0.28 eV (33%) in rev-vdW-DF2, 0.48 eV (56%) in RPBE. Of 5 differences over 0.3 eV between those cases, r²SCAN+rVV10 had the right sign in 3, and was off by 0.45 eV (55%) on average. One reference was measured in supercritical CO₂, and one is our slope through two measured rates. No barrier of a metal precursor, or on a nitride, was checked. As a rough test of energies, one molecule's ligand exchanges in r²SCAN+rVV10 released this share of a whole cycle's measured heat, which includes the film's condensation: 72% for Al₂O₃. These checks, and any counts of repeated searches, are from calculations in our DFT code, another code. On our DFT code's structures for 81 cases, VASP's barriers and energies differed from that code's by a mean 0.016 eV in r²SCAN+rVV10 (1.4% of their mean size), by 0.009 eV or less in HSE06-D3(BJ) and RPBE (under 1%), and by 0.031 eV in rev-vdW-DF2 (3%). In the 38 quickest of 64 cases that were repeated whole, r²SCAN+rVV10's values differed by a median 0.013 eV (1%). But three of those searches ended with another path or site, and had values up to fourfold, or 1.5 eV, apart. RPBE has no dispersion term, so can put a state that dispersion binds, as it does a large adsorbed molecule, far too high. The methods' agreement is therefore also counted without it. A value “on a cluster” is a hybrid's on the slab, corrected to the named method on a cluster that is cut from it, and so isn't independent of that hybrid's."], "members": [{"member": "Cp", "note": "Its own record lists a doubt. In its adsorbed state a bond of the surface's own has already changed. Its largest rise ends at a product far above its lowest.", "r²SCAN+rVV10": -1.04, "HSE06-D3(BJ)": -1.03, "rev-vdW-DF2": -0.93, "RPBE": -0.75, "ωB97M-V on a cluster": -1.01}, {"member": "MeCp", "note": "Its own record lists a doubt. In its adsorbed state a bond of the surface's own has already changed. Its largest rise ends at a product far above its lowest.", "r²SCAN+rVV10": -1.02, "HSE06-D3(BJ)": -1.0, "rev-vdW-DF2": -0.92, "RPBE": -0.77, "ωB97M-V on a cluster": -0.99}], "agreement": {"margin": 0.03, "all methods but RPBE and ωB97M-V on a cluster": {"on_each_member's_sign": {"agree": 2, "disagree": 0}, "on_each_pair's_order": {"agree": 0, "disagree": 0, "too_close_to_tell": 1}}, "all methods": {"on_each_member's_sign": {"agree": 2, "disagree": 0}, "on_each_pair's_order": {"agree": 0, "disagree": 0, "too_close_to_tell": 1}}, "HSE06-D3(BJ) against r²SCAN+rVV10": {"on_each_member's_sign": {"agree": 2, "disagree": 0}, "on_each_pair's_order": {"agree": 0, "disagree": 0, "too_close_to_tell": 1}, "mean_difference": 0.015, "mean_absolute_difference_as_percent_of_the_mean_size": 1.5, "mean_absolute_difference_in_changes_between_members_as_percent_of_their_mean_size": null}, "rev-vdW-DF2 against r²SCAN+rVV10": {"on_each_member's_sign": {"agree": 2, "disagree": 0}, "on_each_pair's_order": {"agree": 0, "disagree": 0, "too_close_to_tell": 1}, "mean_difference": 0.105, "mean_absolute_difference_as_percent_of_the_mean_size": 10.2, "mean_absolute_difference_in_changes_between_members_as_percent_of_their_mean_size": null}, "RPBE against r²SCAN+rVV10": {"on_each_member's_sign": {"agree": 2, "disagree": 0}, "on_each_pair's_order": {"agree": 0, "disagree": 0, "too_close_to_tell": 1}, "mean_difference": 0.27, "mean_absolute_difference_as_percent_of_the_mean_size": 26.2, "mean_absolute_difference_in_changes_between_members_as_percent_of_their_mean_size": null}, "ωB97M-V on a cluster against r²SCAN+rVV10": {"on_each_member's_sign": {"agree": 2, "disagree": 0}, "on_each_pair's_order": {"agree": 0, "disagree": 0, "too_close_to_tell": 1}, "mean_difference": 0.03, "mean_absolute_difference_as_percent_of_the_mean_size": 2.9, "mean_absolute_difference_in_changes_between_members_as_percent_of_their_mean_size": null}}}, {"quantity": "the reaction energy, in eV", "methods_and_checks": ["Plane-wave PAW DFT on slabs in VASP 6.6.1, with no zero-point terms. A learned potential proposed the structures, r²SCAN+rVV10 converged them, and any other method is a single point on those. This sort of step missed our check against measurements. Against 4 measured apparent activation energies, of silanes with silica's OH and of water with Al–CH₃, with zero-point terms added, r²SCAN+rVV10 was off by 0.27 eV on average (31% of their mean size), and too low in 2. On the same structures the error was 0.26 eV (30%) in HSE06-D3(BJ), 0.28 eV (33%) in rev-vdW-DF2, 0.48 eV (56%) in RPBE. Of 5 differences over 0.3 eV between those cases, r²SCAN+rVV10 had the right sign in 3, and was off by 0.45 eV (55%) on average. One reference was measured in supercritical CO₂, and one is our slope through two measured rates. No barrier of a metal precursor, or on a nitride, was checked. As a rough test of energies, one molecule's ligand exchanges in r²SCAN+rVV10 released this share of a whole cycle's measured heat, which includes the film's condensation: 72% for Al₂O₃. These checks, and any counts of repeated searches, are from calculations in our DFT code, another code. On our DFT code's structures for 81 cases, VASP's barriers and energies differed from that code's by a mean 0.016 eV in r²SCAN+rVV10 (1.4% of their mean size), by 0.009 eV or less in HSE06-D3(BJ) and RPBE (under 1%), and by 0.031 eV in rev-vdW-DF2 (3%). In the 38 quickest of 64 cases that were repeated whole, r²SCAN+rVV10's values differed by a median 0.013 eV (1%). But three of those searches ended with another path or site, and had values up to fourfold, or 1.5 eV, apart. RPBE has no dispersion term, so can put a state that dispersion binds, as it does a large adsorbed molecule, far too high. The methods' agreement is therefore also counted without it. A value “on a cluster” is a hybrid's on the slab, corrected to the named method on a cluster that is cut from it, and so isn't independent of that hybrid's."], "members": [{"member": "Cp", "note": "Its own record lists a doubt. Its largest rise ends at a product far above its lowest.", "r²SCAN+rVV10": 0.0, "HSE06-D3(BJ)": -0.04, "rev-vdW-DF2": -0.1, "RPBE": -0.84}, {"member": "MeCp", "note": "Its own record lists a doubt. Its largest rise ends at a product far above its lowest.", "r²SCAN+rVV10": -0.03, "HSE06-D3(BJ)": -0.08, "rev-vdW-DF2": -0.13, "RPBE": -1.05}], "agreement": {"margin": 0.03, "all methods but RPBE": {"on_each_member's_sign": {"agree": 0, "disagree": 0, "too_close_to_tell": 2}, "on_each_pair's_order": {"agree": 0, "disagree": 0, "too_close_to_tell": 1}}, "all methods": {"on_each_member's_sign": {"agree": 0, "disagree": 0, "too_close_to_tell": 2}, "on_each_pair's_order": {"agree": 0, "disagree": 0, "too_close_to_tell": 1}}, "HSE06-D3(BJ) against r²SCAN+rVV10": {"on_each_member's_sign": {"agree": 0, "disagree": 0, "too_close_to_tell": 2}, "on_each_pair's_order": {"agree": 0, "disagree": 0, "too_close_to_tell": 1}, "mean_difference": -0.045, "mean_absolute_difference_as_percent_of_the_mean_size": null, "mean_absolute_difference_in_changes_between_members_as_percent_of_their_mean_size": null}, "rev-vdW-DF2 against r²SCAN+rVV10": {"on_each_member's_sign": {"agree": 0, "disagree": 0, "too_close_to_tell": 2}, "on_each_pair's_order": {"agree": 0, "disagree": 0, "too_close_to_tell": 1}, "mean_difference": -0.1, "mean_absolute_difference_as_percent_of_the_mean_size": null, "mean_absolute_difference_in_changes_between_members_as_percent_of_their_mean_size": null}, "RPBE against r²SCAN+rVV10": {"on_each_member's_sign": {"agree": 0, "disagree": 0, "too_close_to_tell": 2}, "on_each_pair's_order": {"agree": 0, "disagree": 0, "too_close_to_tell": 1}, "mean_difference": -0.93, "mean_absolute_difference_as_percent_of_the_mean_size": null, "mean_absolute_difference_in_changes_between_members_as_percent_of_their_mean_size": null}}}]}